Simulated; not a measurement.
{"formula": "FrNbF6", "space_group": "P4_2/mcm", "property": "electric field gradients and quadrupole couplings", "method": {"name": "r²SCAN", "program": "dft", "known_error": "In our tests on 74 crystals, 83 quadrupole couplings of various elements lay typically 10% from the measured ones, and within 25% four times in five, though small ones can be far off."}, "notes": ["The gradients are for atoms at rest. Vzz is the tensor's principal value of largest size. A coupling is the size of eQVzz/h, for the isotope's tabulated quadrupole moment Q (Stone, IAEA, INDC(NDS)-0833, 2021). A site's number counts its element's sites in the structure's order.", "We haven't compared a gradient at Fr with measurement, so the known error doesn't cover it.", "The values leave out spin–orbit coupling.", "The remaining notes are on the crystal's structure and ground state.", "Rough estimates, from structures that learned potentials relaxed, put some other structures of this formula higher, and DFT didn't calculate them.", "Nearly all the compounds of Fr from which the hull is built are copies of like elements' compounds, so a missing competing phase is likelier than usual.", "The gap of a halide in r²SCAN is typically 25 to 35% too narrow, by our tests.", "With spin–orbit coupling a gap in r²SCAN is usually too narrow, so it needn't be nearer the real one than the gap without."], "structure": {"cell": {"a": 5.792, "c": 10.438}, "sites": [["Fr", "2b", 0, 0, 0.25], ["Nb", "2c", 0.5, 0.5, 0], ["F", "4i", 0.2665, 0.2665, 0], ["F", "8o", 0.3355, 0.3355, 0.3714]], "relaxed_in": "r²SCAN", "starting_structure": "a guess, made by putting other elements into another crystal's structure, with its cell estimated from like compounds, by learned potentials and a fit to DFT's volumes"}, "values": {"sites": {"Fr": {"Vzz_1e21_V_per_m2": 5.78, "asymmetry": 0.0}, "Nb": {"Vzz_1e21_V_per_m2": 1.38, "asymmetry": 0.37, "Vzz_axis": "at right angles to c (towards a neighbouring F)", "isotope": "93Nb", "quadrupole_coupling_size_MHz": 10.7, "highest_NQR_line_MHz": 1.76}, "F1": {"Vzz_1e21_V_per_m2": 3.65, "asymmetry": 0.16}, "F2": {"Vzz_1e21_V_per_m2": 3.47, "asymmetry": 0.12}}}, "ground_state": {"method": "r²SCAN", "program": "dft", "energy_above_hull_meV_per_atom": 0, "magnetic_order": "none"}, "notes_on_the_results": {"notes": ["By Löwdin's projections, Nb's d orbitals hold 2.66 electrons, and dxy + dx²−y² − (dxz + dyz)/2 − dz² is +0.01, with z along the axis of Vzz. These counts move charge from anions to cations, so they compare only between sites with like neighbours, and to about 0.03 electron. A positive imbalance makes Vzz more positive, but uneven p orbitals, which aren't counted, often outweigh it."]}, "run_times": {"this_property": ["r²SCAN single point with electric field gradients (16 atoms, 128 k-points): 28 s on 4 vCPUs (Intel Xeon).", "r²SCAN single point (16 atoms, 128 k-points): 49 s on 4 vCPUs (Intel Xeon).", "Together these used 5.1 vCPU-minutes."]}}